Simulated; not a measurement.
{"series": "Exchange of NEt2 in M(NEt2)3 with H2S, in the gas", "what_changes": "the central atom, M", "about": "These values are gathered from the members' own records, and the series may have further members that aren't given here. A pair of members is compared in the methods that have both. The methods disagree on it if two put it in opposite orders, each by more than any stated margin, and it's otherwise too close to tell if one is within that margin. Signs are counted likewise. A percentage is null where the mean size is within the margin. Agreement between methods doesn't show that they're right.", "quantities": [{"quantity": "the reaction's enthalpy at 298 K, in kJ/mol", "methods_and_checks": ["Single points, in Gaussian bases, on PBE0-D3(BJ) structures, with shared vibrational and spin–orbit terms. CCSD(T) is in a triple-zeta basis, with MP2's correction to quadruple zeta. A member may never have been made. The check that follows covers only the members that are marked as within it. On 30 measured exchange enthalpies (nearly all the mean, per ligand, of replacing all of a centre's halides, methyls or hydrides with HF or water), ωB97M-V is off by a mean of 5 kJ/mol (11%), and passes the marks that were set beforehand."], "members": [{"member": "B(NEt2)3", "ωB97M-V": 22.9, "PBE0-D3(BJ)": 13.7, "r²SCAN-D4": 16.2, "ωB97M(2)": 19.8, "CCSD(T)": 20.6}, {"member": "Al(NEt2)3", "ωB97M-V": -27.3, "PBE0-D3(BJ)": -36.0, "r²SCAN-D4": -32.4, "ωB97M(2)": -32.3, "CCSD(T)": -31.7}, {"member": "Ga(NEt2)3", "ωB97M-V": -59.2, "PBE0-D3(BJ)": -67.2, "r²SCAN-D4": -63.7, "ωB97M(2)": -61.8, "CCSD(T)": -59.5}, {"member": "In(NEt2)3", "ωB97M-V": -83.1, "PBE0-D3(BJ)": -89.9, "r²SCAN-D4": -86.7, "ωB97M(2)": -84.3, "CCSD(T)": -81.2}], "agreement": {"margin": 4.0, "all methods": {"on_each_member's_sign": {"agree": 4, "disagree": 0}, "on_each_pair's_order": {"agree": 6, "disagree": 0}}, "PBE0-D3(BJ) against ωB97M-V": {"on_each_member's_sign": {"agree": 4, "disagree": 0}, "on_each_pair's_order": {"agree": 6, "disagree": 0}, "mean_difference": -8.18, "mean_absolute_difference_as_percent_of_the_mean_size": 17.0, "mean_absolute_difference_in_changes_between_members_as_percent_of_their_mean_size": 2.3}, "r²SCAN-D4 against ωB97M-V": {"on_each_member's_sign": {"agree": 4, "disagree": 0}, "on_each_pair's_order": {"agree": 6, "disagree": 0}, "mean_difference": -4.98, "mean_absolute_difference_as_percent_of_the_mean_size": 10.3, "mean_absolute_difference_in_changes_between_members_as_percent_of_their_mean_size": 2.8}, "ωB97M(2) against ωB97M-V": {"on_each_member's_sign": {"agree": 4, "disagree": 0}, "on_each_pair's_order": {"agree": 6, "disagree": 0}, "mean_difference": -2.97, "mean_absolute_difference_as_percent_of_the_mean_size": 6.2, "mean_absolute_difference_in_changes_between_members_as_percent_of_their_mean_size": 3.4}, "CCSD(T) against ωB97M-V": {"on_each_member's_sign": {"agree": 4, "disagree": 0}, "on_each_pair's_order": {"agree": 6, "disagree": 0}, "mean_difference": -1.28, "mean_absolute_difference_as_percent_of_the_mean_size": 4.6, "mean_absolute_difference_in_changes_between_members_as_percent_of_their_mean_size": 6.0}}}, {"quantity": "the saddle point's enthalpy over the separate reactants at 298 K, in kJ/mol", "methods_and_checks": ["Single points, in Gaussian bases, on PBE0-D3(BJ) structures, with shared vibrational and spin–orbit terms. CCSD(T) is in a triple-zeta basis, with MP2's correction to quadruple zeta. A member may never have been made. The check that follows covers only the members that are marked as within it. A check on 9 measured activation energies (of β-hydride elimination from alkyls of B, Al and Ga, and of the decay of SiH4, Si2H6 and GeH4) missed its marks, as only 5 gave a saddle in PBE0. With ωB97M-V added for such saddles, 9 of the same cases give one, and ωB97M-V is off by a mean of 10 kJ/mol (6.3%), and most on Si2H6, whose saddle lies under its products. Its changes between like molecules are 83% off, and too few are clear for a verdict. Any complex of the two reactants isn't calculated here. Where a Lewis acid meets a base such as NH3 or H2O, the barrier from their complex can be higher by 100 kJ/mol or more."], "members": [{"member": "B(NEt2)3", "ωB97M-V": 69.2, "PBE0-D3(BJ)": 65.3, "r²SCAN-D4": 67.6, "ωB97M(2)": 72.5, "CCSD(T)": 72.5}, {"member": "Al(NEt2)3", "note": "The saddle lies below the separate reactants, which first bind to each other.", "ωB97M-V": -12.8, "PBE0-D3(BJ)": -23.9, "r²SCAN-D4": -22.5, "ωB97M(2)": -10.2}, {"member": "Ga(NEt2)3", "note": "The saddle lies below the separate reactants, which first bind to each other.", "ωB97M-V": -4.3, "PBE0-D3(BJ)": -15.6, "r²SCAN-D4": -16.8, "ωB97M(2)": -3.0}, {"member": "In(NEt2)3", "note": "PBE0-D3(BJ) gave no saddle here that could be followed down to both sides, so for this barrier the structures and vibrations of the saddle and the reactants are ωB97M-V's. The saddle lies below the separate reactants, which first bind to each other.", "ωB97M-V": -28.5, "PBE0-D3(BJ)": -38.2, "r²SCAN-D4": -41.0, "ωB97M(2)": -27.2}], "agreement": {"margin": 4.0, "all methods": {"on_each_member's_sign": {"agree": 3, "disagree": 0, "too_close_to_tell": 1}, "on_each_pair's_order": {"agree": 6, "disagree": 0}}, "PBE0-D3(BJ) against ωB97M-V": {"on_each_member's_sign": {"agree": 4, "disagree": 0}, "on_each_pair's_order": {"agree": 6, "disagree": 0}, "mean_difference": -9.0, "mean_absolute_difference_as_percent_of_the_mean_size": 31.4, "mean_absolute_difference_in_changes_between_members_as_percent_of_their_mean_size": 7.8}, "r²SCAN-D4 against ωB97M-V": {"on_each_member's_sign": {"agree": 4, "disagree": 0}, "on_each_pair's_order": {"agree": 6, "disagree": 0}, "mean_difference": -9.08, "mean_absolute_difference_as_percent_of_the_mean_size": 31.6, "mean_absolute_difference_in_changes_between_members_as_percent_of_their_mean_size": 11.8}, "ωB97M(2) against ωB97M-V": {"on_each_member's_sign": {"agree": 3, "disagree": 0, "too_close_to_tell": 1}, "on_each_pair's_order": {"agree": 6, "disagree": 0}, "mean_difference": 2.12, "mean_absolute_difference_as_percent_of_the_mean_size": 7.4, "mean_absolute_difference_in_changes_between_members_as_percent_of_their_mean_size": 2.4}}}]}